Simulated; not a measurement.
{"formula": "Ce2Ni12As7", "space_group": "P-6", "property": "a calculation that gave no result", "of": {"calculation": "a calculation under pressure"}, "method": {"name": "a calculation under pressure, for the crystal as relaxed in r²SCAN", "program": "The DFT code for the ground state"}, "notes": ["The remaining notes are on the crystal's structure and ground state.", "r²SCAN leaves the 4f electron of trivalent Ce at the Fermi level, which can make an insulator a metal. A partly filled 4f shell has several states in r²SCAN, and a calculation can end in one that is up to 0.1 eV per atom above the lowest.", "r²SCAN can give a metal moments that are too large, or that the real one lacks, and can choose the wrong order."], "caution": "The crystal's structure or ground state is in some doubt; see the notes after the results.", "structure": {"cell": {"a": 9.322, "c": 3.88}, "sites": [["Ce", "1a", 0, 0, 0], ["Ce", "1d", "1/3", "2/3", 0.5], ["Ni", "3j", 0.1024, 0.391, 0], ["Ni", "3j", 0.3889, 0.2031, 0], ["Ni", "3k", 0.0412, 0.7577, 0.5], ["Ni", "3k", 0.558, 0.128, 0.5], ["As", "1e", "2/3", "1/3", 0], ["As", "3j", 0.0672, 0.6244, 0], ["As", "3k", 0.2673, 0.0347, 0.5]], "relaxed_in": "r²SCAN", "starting_structure": "a calculated one from the Materials Project"}, "ground_state": {"method": "r²SCAN", "program": "dft", "energy_above_hull_meV_per_atom": 10, "magnetic_order": "ferromagnetic", "kind_of_order_is_decided_in_this_method": false}, "notes_on_the_results": {"notes": ["A strained cell's calculation didn't finish.", "The remaining notes are on the crystal's structure and ground state.", "The magnetic order is undecided, since an order that lay near or below parallel spins in rougher runs has no final run on this structure.", "Relaxing the crystal in its magnetic order failed or led to another order, so its structure is not its own minimum.", "The magnetic order is in doubt, since the runs that ranked the orders may have filled the orbitals differently.", "A distortion to a lower symmetry shifts atoms by up to 0.02 Å, which is averaged out in the structure that is given."]}, "run_times": {"this_calculation": ["r²SCAN relaxation, with its SCF unconverged (42 atoms, 195 k-points, spin-polarised): 1.9 h on 16 vCPUs (Intel Xeon).", "r²SCAN relaxation, out of memory (42 atoms, 195 k-points, spin-polarised): 6 s on 32 vCPUs (Intel Xeon).", "r²SCAN relaxation (42 atoms, 195 k-points, spin-polarised, 2 steps): 3.8 h on 16 vCPUs (Intel Xeon).", "r²SCAN single point, with its SCF unconverged (21 atoms, 294 k-points, spin-polarised): 20 min on 16 vCPUs (Intel Xeon).", "r²SCAN single point (21 atoms, 294 k-points, spin-polarised): 46 min on 32 vCPUs (Intel Xeon).", "r²SCAN single point with band energies, with its SCF unconverged (21 atoms, 294 k-points, bands at 228 k-points, spin-polarised): 26 min on 16 vCPUs (Intel Xeon).", "r²SCAN single point with band energies (21 atoms, 294 k-points, bands at 228 k-points, spin-polarised): 30 min on 32 vCPUs (Intel Xeon).", "r²SCAN relaxation in a fixed cell, with its SCF unconverged, 2 runs (42 atoms, 195 k-points, spin-polarised): 63 min to 2.2 h each on 16 vCPUs (AMD EPYC).", "r²SCAN relaxation in a fixed cell, out of memory (42 atoms, 195 k-points, spin-polarised): 14 s on 32 vCPUs (Intel Xeon).", "Together these used 195 vCPU-hours."]}}